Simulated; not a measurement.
{"formula": "K9Eu3Si12O32F2", "space_group": "P-1", "property": "band gap", "method": {"name": "HSE06, without phonons or spin–orbit coupling", "program": "dft", "known_error": "We have no test on trivalent europium, whose empty 4f level may set the gap, and in our tests on three chalcogenides of divalent europium, whose gaps start from 4f levels, HSE06 was 1 to 1.5 eV narrower than the measured gap."}, "notes": ["HSE06 with spin–orbit coupling isn't set up here for magnets.", "Spin–orbit coupling, which is left out, splits a partly filled f shell, and may change this gap markedly.", "Coordinates of k are in the reciprocal axes of the conventional cell.", "The remaining notes are on the crystal's structure and ground state.", "r²SCAN puts Eu's filled 4f levels too high, which narrows the gap of a compound of divalent Eu or closes it, and its volume can be 5% too small. It also binds trivalent Eu too weakly, by about 0.6 eV for each Eu atom beyond its usual error, in our test against measurement.", "r²SCAN can choose the wrong magnetic order, or give one to a crystal that really has none."], "caution": "The crystal's structure or ground state is in some doubt; see the notes after the results.", "values": {"band_gap_eV": 4.07, "gap_type": "direct", "valence_top_at": "Γ", "conduction_bottom_at": "Γ", "least_direct_gap_eV": 4.07, "band_gap_with_spin_orbit_eV": null}, "structure": {"cell": {"a": 6.902, "b": 11.407, "c": 11.489, "alpha": 87.64, "beta": 89.81, "gamma": 80.11}, "sites": [["K", "1a", 0, 0, 0], ["K", "2i", 0.2285, 0.3855, 0.9817], ["K", "2i", 0.3265, 0.1939, 0.2217], ["K", "2i", 0.3314, 0.1515, 0.7864], ["K", "2i", 0.485, 0.6702, 0.4883], ["Eu", "1f", 0.5, 0, 0.5], ["Eu", "2i", 0.0144, 0.5138, 0.6648], ["Si", "2i", 0.0507, 0.2316, 0.5113], ["Si", "2i", 0.1559, 0.9112, 0.3026], ["Si", "2i", 0.1644, 0.8623, 0.6907], ["Si", "2i", 0.1905, 0.6962, 0.1608], ["Si", "2i", 0.2197, 0.6653, 0.8832], ["Si", "2i", 0.4825, 0.4852, 0.2589], ["O", "2i", 0.0007, 0.6502, 0.2104], ["O", "2i", 0.011, 0.7912, 0.6255], ["O", "2i", 0.0255, 0.3742, 0.5174], ["O", "2i", 0.0455, 0.9933, 0.7254], ["O", "2i", 0.0459, 0.6014, 0.8434], ["O", "2i", 0.1172, 0.8173, 0.4069], ["O", "2i", 0.1895, 0.8375, 0.1822], ["O", "2i", 0.2144, 0.6848, 0.0214], ["O", "2i", 0.2189, 0.7958, 0.8186], ["O", "2i", 0.266, 0.1624, 0.5429], ["O", "2i", 0.311, 0.422, 0.3124], ["O", "2i", 0.3413, 0.5144, 0.6512], ["O", "2i", 0.3414, 0.9705, 0.3286], ["O", "2i", 0.3579, 0.8712, 0.6195], ["O", "2i", 0.3987, 0.6259, 0.2182], ["O", "2i", 0.437, 0.5827, 0.8618], ["F", "2i", 0.2448, 0.1586, 0.0044]], "relaxed_in": "r²SCAN", "starting_structure": "a measured one from the Crystallography Open Database"}, "ground_state": {"method": "r²SCAN", "program": "dft", "energy_above_hull_meV_per_atom": 0, "band_gap_eV": 0.83, "magnetic_order": "ferrimagnetic", "kind_of_order_is_decided_in_this_method": false}, "notes_on_the_results": {"notes": ["Both edges belong to the majority spin.", "The conduction bands are as low at the zone-boundary point k = (0.5, 0.5, 0.5), to within 0.01 eV.", "The remaining notes are on the crystal's structure and ground state.", "Its Eu has a moment of about 6 μB, which marks it as trivalent, or nearly so. The real trivalent ion has no moment in its ground state, since its orbital moment, which is left out here, cancels its spin. r²SCAN also puts its one empty majority-spin 4f level at or just above the Fermi level, which closes any real gap or makes it far too narrow.", "The magnetic order is undecided, since the lowest states are too close to rank with confidence."]}, "run_times": {"this_property": ["HSE06 single point with band energies (58 atoms, 8 k-points, bands at 6 k-points, spin-polarised): 3.6 min on 32 vCPUs (AMD EPYC)."]}}